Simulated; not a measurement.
{"formula": "AcOsSi2", "space_group": "P2_1/m", "property": "Mössbauer parameters", "of": {"nucleus": "189Os"}, "method": {"name": "r²SCAN", "program": "dft", "known_error": "These runs use's own PAW data, which differ from the ground state's."}, "notes": ["The parameters are for atoms at rest. Velocities are for the γ ray of 36.2 keV. The coupling is eQVzz, for the ground level's tabulated quadrupole moment Q of +860 mb (Stone, IAEA, INDC(NDS)-0833, 2021).", "The isomer shift is against a source of ¹⁸⁹Ir, from the density at the nucleus by a straight line that is fitted to the measured shifts of 5 sites. So few sites, none of them in an alloy, make the known error itself unsure, and three of them are complex ions, which we calculated in salts of our own choice. We haven't compared this nucleus's calculated couplings with measured ones.", "Spin–orbit coupling is left out, which can move the gradients at and beside Os. In our tests it moved some heavy elements' by next to nothing, and Bi's in Bi₂Se₃ by over half."], "values": {"sites": {"Os": {"isomer_shift_mm_per_s": -0.01, "quadrupole_coupling_mm_per_s": -7.93, "Vzz_1e21_V_per_m2": -11.1, "asymmetry": 0.34, "Vzz_axis": "at 53° to its shortest bond (to Si)"}}}, "structure": {"cell": {"a": 4.6, "b": 4.293, "c": 8.498, "beta": 103.16}, "sites": [["Ac", "2e", 0.0979, 0.25, 0.2024], ["Os", "2e", 0.3775, 0.25, 0.6099], ["Si", "2e", 0.4571, 0.25, 0.9022], ["Si", "2e", 0.8244, 0.25, 0.5024]], "relaxed_in": "r²SCAN", "starting_structure": "a guess, made by putting other elements into another crystal's structure, and relaxing or resizing it with learned potentials"}, "ground_state": {"method": "r²SCAN", "program": "dft", "energy_above_hull_meV_per_atom": 0, "magnetic_order": "none"}, "notes_on_the_results": {"notes": ["By Löwdin's projections in the DFT code, Os's d orbitals hold 7.18 electrons, and dxy + dx²−y² − (dxz + dyz)/2 − dz² is −0.05, with z along the axis of Vzz. These counts move charge from anions to cations, so they compare only between sites with like neighbours, and to about 0.03 electron. A positive imbalance makes Vzz more positive, but uneven p orbitals, which aren't counted, often outweigh it."]}, "run_times": {"this_property": ["r²SCAN single point with electric field gradients (8 atoms, 2,400 k-points): 58 s on 16 vCPUs (Intel Xeon).", "r²SCAN single point with electric field gradients on a coarser k-mesh as a check (8 atoms, 1,120 k-points): 33 s on 4 vCPUs (Intel Xeon).", "r²SCAN single point (8 atoms, 528 k-points): 15 s on 16 vCPUs (Intel Xeon).", "Together these used 22 vCPU-minutes."]}}